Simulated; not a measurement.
{"formula": "CoSb3", "space_group": "Im-3", "property": "the optical frequencies, with the atoms that move in each", "method": {"name": "lattice dynamics at Γ, starting from the crystal as relaxed in vdW-DF3-opt2", "program": "VASP 6.6.1", "run_in": "vdW-DF3-opt2", "as_run": ["VASP calculated the vibrations at Γ from displacements in vdW-DF3-opt2, for the relaxed crystal."], "in_general": "The harmonic frequencies at the zone centre of the primitive cell are calculated in the ground state's own method and magnetic order, for a metal or an insulator. They leave out the longitudinal shift, anharmonicity and the rest of the zone, so they can't show that a crystal is stable. Against 15 or more crystals' measurements, r²SCAN's and HSE06's highest frequency was typically 2 or 3% off, more if soft. Our DFT code gives the force constants, or VASP the forces on displaced atoms, from which our own scripts take them. The scripts impose the crystal's symmetry and the acoustic sum rule, and find the modes."}, "notes": ["VASP calculated the vibrations at Γ from displacements in vdW-DF3-opt2, for the relaxed crystal."], "structure": {"cell": {"a": 9.069}, "sites": [["Co", "8c", 0.25, 0.25, 0.25], ["Sb", "24g", 0, 0.1592, 0.3332]], "relaxed_in": "vdW-DF3-opt2", "starting_structure": "a measured one from the Crystallography Open Database"}, "values": {"lowest_optical_vibration_at_Γ_in_cm⁻¹": 76, "highest_vibration_at_Γ_without_the_longitudinal_shift_in_cm⁻¹": 263}, "notes_on_the_results": {"notes": ["Optical vibrations at Γ in cm⁻¹, each with the element that has the largest share of its kinetic energy: 76 (×3, 98% Sb), 82 (×3, 100% Sb), 106 (×3, 100% Sb), 109 (79% Sb), 117 (×3, 90% Sb), 122 (100% Sb), 128 (×2, 79% Sb), 128 (×2, 100% Sb), 139 (×3, 96% Sb), 149 (×3, 100% Sb), 169 (×3, 90% Sb), 174 (100% Sb), 177 (×3, 100% Sb), 180 (×2, 100% Sb), 237 (×3, 86% Co), 243 (79% Co), 247 (×3, 89% Co), 256 (×2, 79% Co), 263 (×3, 85% Co). In a polar crystal these are the transverse frequencies.", "Each element's frequency in cm⁻¹, if one of its atoms moved in every primitive cell, all in step, with the other atoms held, as a root mean square over sites and directions: Co 234 and Sb 139. The root mean square of all the frequencies at Γ, with the three acoustic ones as zero, is 168 cm⁻¹."]}, "run_times": {"this_calculation": ["VASP, vdW-DF3-opt2 forces in one displaced cell for Γ phonons, 5 runs (16 atoms, 5×5×5 k-mesh): 12 to 36 min each on 16 vCPUs, summing to 1.7 h."]}}